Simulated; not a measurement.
{"formula": "MnCu4", "space_group": "I4/m", "property": "optical response and colour of a metal", "method": {"name": "r²SCAN", "program": "dft", "known_error": "In our tests on 21 metals, its reflectance near 633 nm missed the measured one by 4 percentage points in the median, but by 19 to 28 in copper, TiN and AuAl₂, and in an earlier test by 38 in VN."}, "notes": ["The spectrum is that of independent particles, without local fields or spin–orbit coupling. The free electrons' damping isn't calculated, but taken as 0.1 eV. The transitions between bands are smeared by 0.1 eV, and their lifetimes, which would smooth peaks and dips, are left out.", "A reflectance is a flat surface's at normal incidence, and the colour is that of its mirror reflection in daylight. They and ε are means over polarisations. The film is free-standing and has that mean ε, and the sunlight is AM1.5G. The sphere is far smaller than the wavelength, and a value for a range is a mean over photon energy. The dip is the lowest clear local minimum from 390 to 750 nm, and its place is only rough.", "r²SCAN puts the filled d bands of Cu too high, so any transitions from them begin too low, in a true metal by some tenths of an eV. These are the figures of the magnetic order that is given, and can change much with that order. The plasma energy and colour can be far off if the moments are false.", "The lowest plasmon is taken as the first energy at which ε₁ rises through zero with an ε₂ under 2, or under 5 if that zero is sharp. The strongest peak of energy loss can lie far higher. Over 8 eV ε₁ often grazes zero, so the plasmon can be many eV wide, and another zero could have counted. Its energy hasn't been tested against measurement.", "The remaining notes are on the crystal's structure and ground state.", "r²SCAN can give a metal moments that are too large, or that the real one lacks, and can choose the wrong order."], "values": {"unscreened_plasma_energy_of_free_electrons_eV": 7.25, "polarisation_of_plasmon_and_onset": "none, as they are those of the mean ε", "lowest_plasmon_eV": 10.91, "interband_onset_eV": null, "reflectance_percent": {"450 nm": 53, "550 nm": 54, "633 nm": 54, "650 nm": 55}, "permittivity_at_633_nm": {"ε1": -3.2, "ε2": 16}, "dip_in_reflectance": {"wavelength_nm": 420, "reflectance_percent": 52}, "interband_ε2": {"0.5 eV": 7.9, "0.75 eV": 5.7, "1 eV": 8.2, "1.25 eV": 13, "1.5 eV": 16, "2 eV": 15, "3 eV": 13, "5 eV": 6.1}, "plasmonic_quality_−ε1/ε2_at_633_nm": 0.2, "colour_CIELAB": {"L*": 79, "a*": 0, "b*": 1, "C*": 1}, "sunlight_absorbed_by_an_opaque_piece_percent": 35, "daylight_through_a_10_nm_film_percent": 27, "width_of_hyperbolic_range_eV": 0.0, "absorption_of_a_small_sphere_in_water_um2_per_um3": {"400 to 700 nm": 18, "700 to 1350 nm": 6.4}, "mean_interband_ε2_from_800_to_2500_nm": 10}, "structure": {"cell": {"a": 5.789, "c": 3.593}, "sites": [["Mn", "2a", 0, 0, 0], ["Cu", "8h", 0.1973, 0.4013, 0]], "relaxed_in": "r²SCAN", "starting_structure": "a calculated one from the Alexandria database"}, "ground_state": {"method": "r²SCAN", "program": "dft", "energy_above_hull_meV_per_atom": 0, "magnetic_order": "ferromagnetic"}, "notes_on_the_results": {"notes": ["The free electrons' plasma energy is 7.25 eV (7.2 across c and 7.3 along c). With the transitions between bands, the lowest plasmon lies at 10.91 eV, where the mean ε₁ rises through zero and ε₂, with the free electrons' part, is 1.6.", "Up to 8 eV, the mean ε₂ of the transitions between bands has a local peak of 16 at 1.5 eV. It is already over 1 at 0.3 eV, the lowest energy that is looked at, so no onset is given. A clear window, in which it stays under 1 just above the plasmon, is looked for only where the plasmon lies under 5 eV.", "At 633 nm, depending on the polarisation, it reflects 53% across c and 56% along c, a contrast of 3 points.", "The absorption of a small sphere of it in water has no strong, clear peak between 0.5 and 5 eV, but rises to 81 μm² per μm³ by 5 eV. The sphere's plasmon needs ε₁ near −3.5 and a small ε₂."]}, "run_times": {"this_property": ["r²SCAN single point with independent-particle optics (5 atoms, 1,440 k-points, 720-point k-mesh for the optics, 76 bands, k·p interpolation between the k-points, spin-polarised): 98 s on 4 vCPUs (AMD EPYC)."]}}